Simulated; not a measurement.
{"formula": "Y9Al3O2", "space_group": "P-3m1", "property": "surface energy and work function", "of": {"face": "(1 0 -1 1)", "terminations": ["Y3Al3, with Y6O2 at 2.38 Å beneath it as cut", "Y6O2, with Y3Al3 at 2.38 Å beneath it as cut"]}, "method": {"name": "r²SCAN on a slab", "program": "dft", "known_error": "In our r²SCAN tests on four faces of Fe and Ni, work functions were 0.25 to 1.0 eV too low, and Fe's mean surface energy matched measurement; other magnets' are untested."}, "notes": ["The slab was started in the crystal's magnetic order, and no other was tried at the face.", "The surface stress is rough: in our test on one face of a metal, it went from 0.8 to 1.9 N/m with the mesh and the thickness.", "The slab's two sides differ, so its energy and stress are their means, and any pair of numbers is in the order of the terminations.", "The slab is bare and stoichiometric. A learned potential (PET-OMat) chose its cut and starting positions, from which r²SCAN relaxed it, with its middle held. A reconstruction may have been missed, and no other thickness was tried."], "caution": "The crystal's structure or ground state is in some doubt; see the notes after the results.", "structure": {"cell": {"a": 6.738, "c": 8.26}, "sites": [["Y", "3e", 0.5, 0, 0], ["Y", "6i", 0.1675, 0.8325, 0.3325], ["Al", "1a", 0, 0, 0], ["Al", "2d", "1/3", "2/3", 0.6669], ["O", "2d", "1/3", "2/3", 0.1587]], "relaxed_in": "r²SCAN", "starting_structure": "a guess, made by putting other elements into a known structure and scaling its cell", "slab": {"atoms": 42, "thickness_A": 14.3, "surface_cell": {"a": 6.74, "b": 10.66, "gamma": 71.6}}}, "values": {"mean_surface_energy_J_per_m2": 1.05, "work_function_eV": [2.78, 3.3], "mean_tensile_surface_stress_averaged_over_directions_N_per_m": 1.7, "outer_atoms_move_out_from_slab_middle_A": [{"Y": {"least": 0.04, "greatest": 0.24}, "Al": -0.29}, {"O": 0.03, "Y": 0.0}]}, "ground_state": {"method": "r²SCAN", "program": "dft", "energy_above_hull_meV_per_atom": 49, "magnetic_order": "ferromagnetic", "kind_of_order_is_decided_in_this_method": false}, "notes_on_the_results": {"notes": ["The cut breaks 17.6 Y–Al (3.37 Å), 17.6 Y–Y (3.35 to 3.39 Å) and 2.9 Y–O (2.35 to 2.41 Å) bonds per nm², for the two new faces together.", "The remaining notes are on the crystal's structure and ground state.", "The magnetic order is undecided, since a rougher run with opposed spins, which are slight within the atomic spheres, ended near or below parallel spins and wasn't followed up. DFT often gives a metal weak moments that the real one lacks, so this one's may not be real."]}, "run_times": {"this_property": ["The learned potential PET-OMat, first guess at the structure, which DFT may not use (14 atoms): 10 s on 4 vCPUs (AMD EPYC).", "The learned potential PET-OMat, screening and relaxations of candidate slabs, 3 runs (at most 96 atoms): from 28 s (1 face) to 2.5 min (13 faces) on 16 vCPUs (Intel Xeon), summing to 3.7 min.", "r²SCAN relaxation in a fixed cell, 4 runs (spin-polarised, cell with vacuum): from 42 s (28 atoms, 36 k-points, 4 steps) to 6.1 min (56 atoms, 18 k-points, 9 steps) on 16 vCPUs (AMD EPYC), summing to 16 min.", "r²SCAN single point, 8 runs (spin-polarised): from 25 s (14 atoms, 648 k-points) to 9.5 min (42 atoms, 81 k-points, cell with vacuum) on 16 vCPUs (AMD EPYC), summing to 28 min.", "Together these used 12 vCPU-hours.", "These runs were for 4 cuts of its faces together."]}}